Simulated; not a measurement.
{"formula": "Ba2SrAl2Ge2", "space_group": "Immm", "property": "optical response and colour of a metal", "method": {"name": "r²SCAN", "program": "dft", "known_error": "In our tests on 21 metals, its reflectance near 633 nm missed the measured one by 4 percentage points in the median, but by 19 to 28 in copper, TiN and AuAl₂, and in an earlier test by 38 in VN."}, "notes": ["The spectrum is that of independent particles, without local fields or spin–orbit coupling. The free electrons' damping isn't calculated, but taken as 0.1 eV. The transitions between bands are smeared by 0.1 eV, and their lifetimes, which would smooth peaks and dips, are left out.", "A reflectance is a flat surface's at normal incidence, and the colour is that of its mirror reflection in daylight. They and ε are means over polarisations. The film is free-standing and has that mean ε, and the sunlight is AM1.5G. The sphere is far smaller than the wavelength, and a value for a range is a mean over photon energy.", "The lowest plasmon is taken as the first energy at which ε₁ rises through zero with an ε₂ under 2, or under 5 if that zero is sharp. The strongest peak of energy loss can lie far higher. Over 8 eV ε₁ often grazes zero, so the plasmon can be many eV wide, and another zero could have counted. Its energy hasn't been tested against measurement."], "structure": {"cell": {"a": 4.301, "b": 4.997, "c": 20.025}, "sites": [["Ba", "4i", 0, 0, 0.1835], ["Sr", "2b", 0, 0.5, 0.5], ["Al", "4j", 0.5, 0, 0.4367], ["Ge", "4i", 0, 0, 0.3672]], "relaxed_in": "r²SCAN", "starting_structure": "a calculated one from the Open Quantum Materials Database"}, "values": {"unscreened_plasma_energy_of_free_electrons_eV": 2.1, "least_unscreened_plasma_energy_over_polarisations_eV": 0.65, "polarisation_of_plasmon_and_onset": "along a", "lowest_plasmon_eV": 10.64, "interband_onset_eV": null, "reflectance_percent": {"450 nm": 44, "550 nm": 42, "633 nm": 44, "650 nm": 44}, "permittivity_at_633_nm": {"ε1": 8.7, "ε2": 16}, "interband_ε2": {"0.5 eV": 5.2, "0.75 eV": 9.4, "1 eV": 9.8, "1.25 eV": 12, "1.5 eV": 12, "2 eV": 16, "3 eV": 14, "5 eV": 6.1}, "colour_CIELAB": {"L*": 71, "a*": 1, "b*": -2, "C*": 2}, "sunlight_absorbed_by_an_opaque_piece_percent": 58, "daylight_through_a_10_nm_film_percent": 30, "width_of_hyperbolic_range_eV": 0.25, "absorption_of_a_small_sphere_in_water_um2_per_um3": {"400 to 700 nm": 13, "700 to 1350 nm": 4.3}, "mean_interband_ε2_from_800_to_2500_nm": 10}, "ground_state": {"method": "r²SCAN", "program": "dft", "energy_above_hull_meV_per_atom": 3, "magnetic_order": "none"}, "notes_on_the_results": {"notes": ["The free electrons' plasma energy is 2.10 eV (2.9 along a, 2.1 along b and 0.6 along c). The plasmon is given for light polarised along a, where the crystal conducts best. That polarisation's ε₁ first rises through zero at 0.65 eV, but with an ε₂ of 5.6 that is too damped to count as a plasmon. The lowest zero that is sharp, or has little loss, is the plasmon at 10.64 eV.", "Up to 8 eV, the mean ε₂ of the transitions between bands has a local peak of 16 at 2.0 eV. For light polarised along a, the ε₂ of the transitions between bands is already over 1 at 0.3 eV, the lowest energy that is looked at, so no onset is given. A clear window, in which it stays under 1 just above the plasmon, is looked for only where the plasmon lies under 5 eV.", "At 633 nm, by axis, ε is 8.5 + 20i along a, 9.4 + 10i along b and 8.3 + 18i along c. Depending on the polarisation, it reflects 49% along a, 37% along b and 47% along c, a contrast of 12 points.", "The absorption of a small sphere of it in water has no strong, clear peak between 0.5 and 5 eV, but rises to 90 μm² per μm³ by 5 eV. The sphere's plasmon needs ε₁ near −3.5 and a small ε₂.", "From 0.3 eV, the lowest energy that is looked at, to 0.55 eV the crystal is hyperbolic: ε₁ is negative for one polarisation and positive for another, and in both larger in size than ε₂. The loss matters least at 0.35 eV, where ε is −46 + 19i along a, −19 + 17i along b and 24 + 5.9i along c. Its upper end is set by the negative ε₁, and just beyond it ε is −6.7 + 6.8i along a."]}, "run_times": {"this_property": ["r²SCAN single point with independent-particle optics (7 atoms, 320 k-points, 74 empty bands, k·p interpolation between the k-points): 17 min on 4 vCPUs (AMD EPYC)."]}}